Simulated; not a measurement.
{"formula": "CaNb2O6", "space_group": "C2/m", "property": "orbital make-up of the electronic states", "method": {"name": "r²SCAN, with Löwdin's projections of the states", "program": "our DFT code", "known_error": "In our tests on 61 crystals, our DFT code and VASP agreed within 0.05 eV on a centre and 1 point on a share nine times in ten, but another choice of orbitals often changes a share by 10 to 60% of itself, and typically moves a centre by 0.1 eV, or by 0.3 for an early metal's d and 0.7 for a metal's p."}, "notes": ["Our DFT code projects the states on free atoms' orbitals, made orthogonal by Löwdin's method, and our own script averages over energy, so counts and shares are approximate.", "A shell's centre is the mean energy of the middle 80% of its filled states, over all its element's atoms, and its marks are the means around their 10% and 90% points. Its count includes its share of the bonds, so a formally empty shell has one too.", "What a shell has below the lowest energy that is counted, as in the 2s bands of N, O and F, is left out, so its count can be short.", "Energies are from the valence-band top, and states are counted down to −12 eV. A shell may have gaps between its marks, so its centre is a mean and needn't be a level. Weight in a distant band can pull a mark far out, and the centre too.", "The shares of the highest filled and the lowest empty state are means over any states that are degenerate with them. Those within 0.3 eV can differ, since a flatter band nearby can outweigh that state.", "The rest of the states lies in shells that aren't named, such as most elements' outer s, or in no orbital, as between the atoms. Most metals' empty p shells aren't projected on, so their neighbours' counts and shares take in part of that weight.", "The empty d shell of Ca is projected on for the shares, and not for the counts.", "The d shell of Ca is wide enough to take in part of the neighbours' states, so its weight in the filled states can be too high.", "The remaining notes are on the crystal's structure and ground state.", "In a wide-gap oxide of Ti, V, Nb, Ta, Mo or W, the gap in r²SCAN is typically 0 to 15% below the measured edge of absorption, by our tests."], "caution": "The crystal's structure or ground state is in some doubt; see the notes after the results.", "structure": {"cell": {"a": 9.989, "b": 3.816, "c": 7.229, "beta": 115.85}, "sites": [["Ca", "2a", 0, 0, 0], ["Nb", "4i", 0.18, 0, 0.6304], ["O", "4i", 0.0182, 0, 0.6888], ["O", "4i", 0.2993, 0, 0.432], ["O", "4i", 0.3377, 0, 0.8803]], "relaxed_in": "r²SCAN", "starting_structure": "a guess, made by putting other elements into another crystal's structure, and relaxing or resizing it with learned potentials"}, "values": {"filled_shells": {"Nb 4d": {"electrons_per_atom": 2.5, "centre_eV": -3.09, "lower_mark_eV": -4.5, "upper_mark_eV": -1.4}, "O 2p": {"electrons_per_atom": 4.9, "centre_eV": -1.77, "lower_mark_eV": -4.0, "upper_mark_eV": -0.4}}, "shares_within_0.3_eV_of_the_valence_band_top_percent": {"O 2p": 96, "Ca 3d": 1, "Nb 4d": 1, "the rest": 2}, "shares_within_0.3_eV_of_the_conduction_band_bottom_percent": {"Nb 4d": 79, "O 2p": 15, "Ca 3d": 2, "the rest": 3}, "shares_of_the_highest_filled_state_percent": {"O 2p": 98, "the rest": 2}, "shares_of_the_lowest_empty_state_percent": {"Nb 4d": 82, "O 2p": 13, "Ca 3d": 4, "the rest": 1}}, "ground_state": {"method": "r²SCAN", "program": "our DFT code", "energy_above_hull_meV_per_atom": 16, "magnetic_order": "none"}, "notes_on_the_results": {"notes": ["The remaining notes are on the crystal's structure and ground state.", "The crystal's relaxation moved far from the starting structure.", "The crystal lies 16 meV per atom above another structure of this formula, a measured one (COD 9000191) in space group Pbcn."]}, "run_times": {"this_property": ["Our DFT code, r²SCAN single point with density of states, 2 runs (9 atoms, 7×7×7 k-mesh, 16×16×16 k-mesh for the density of states): 30 to 36 s each on 16 vCPUs (AMD EPYC).", "Of these, the runs added for the analysis of the shells (methods run: r²SCAN) used 8.0 vCPU-minutes.", "Of these, the runs added for the analysis of the band edges (methods run: r²SCAN) used 9.6 vCPU-minutes.", "A calculation may also rest on runs that weren't added for it."]}}